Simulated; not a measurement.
{"formula": "MnFeP", "space_group": "P-62m", "property": "relaxed structure and formation energy", "method": {"name": "r²SCAN", "program": "dft", "known_error": "On magnetic metals in our tests, it missed measured formation enthalpies by 0.08 eV per atom and volumes by 2% on average. Its competing phases and elements may have used any of our builds. Put on one zero, their energies agreed within 0.13 meV per atom in nine of ten, but about one magnetic run in fifty ended in another state."}, "notes": ["A learned potential took the relaxation's first steps, and DFT finished it. No distortion of lower symmetry was looked for, except any that an order of spins or orbitals brings, so the crystal may be unstable against one.", "The hull is built from a list of measured and predicted phases of these elements, in the same method. Most of those were relaxed by a learned potential and then loosely by DFT, which in a few left the potential's cell as it was.", "In our tests the cohesive energies of 22 transition metals missed by 0.4 eV per atom on average, and a compound carries its elements' errors in proportion.", "The states at the Fermi level are averaged over about 0.1 eV.", "A label such as P1 counts that element's sites, in the structure's order.", "r²SCAN puts the magnetic metals Cr, Fe and Co too low in energy beside many of their compounds, so one that has been made can seem unstable, most of all where that element is among its competing phases. In our tests, the formation energies of CoSb, Co₂P, Zr₂Co, HfCo₂, FeGe, FeSi and Cr₃Si lay about 0.1 to 0.2 eV per atom above measured ones, but those of Pt's alloys with Cr or Fe (CrPt₃, FePt, FePt₃ and Fe₃Pt) lay about as far below.", "r²SCAN can give a metal moments that are too large, or that the real one lacks, and can choose the wrong order.", "r²SCAN's large moments on Mn made several metals' volumes over 5% too large in our tests."], "values": {"formation_energy_eV_per_atom": -0.536, "energy_above_hull_meV_per_atom": 0, "cohesive_energy_eV_per_atom": 4.3, "band_gap_eV": 0.0, "states_at_fermi_level_per_eV_per_atom": 0.26, "unenhanced_sommerfeld_coefficient_mJ_per_K2_per_mol_of_atoms": 0.62, "density_g_per_cm3": 6.83, "volume_Å3_per_atom": 11.49, "magnetic_order": "ferromagnetic", "kind_of_order_is_decided_in_this_method": true, "net_moment_μB_per_formula_unit": 4.51, "dimensions_of_bonding": 3, "is_polar": false, "nearest_neighbours_Å": {"Fe–P": 2.25, "Mn–P": 2.45}, "neighbours": {"Mn": "5 P (1 at 2.45 and 4 at 2.46 Å) and 6 Fe (2 at 2.62 and 4 at 2.68 Å)", "Fe": "4 P (2 at 2.25 and 2 at 2.30 Å), 6 Mn (2 at 2.62 and 4 at 2.68 Å) and 2 Fe at 2.73 Å [FeP₄ tetrahedron, angles 91 to 117°]", "P1": "6 Fe at 2.25 Å and 3 Mn at 2.45 Å [PFe₆Mn₃ tricapped trigonal prism]", "P2": "3 Fe at 2.30 Å and 6 Mn at 2.46 Å"}, "shortest_distances_of_other_pairs_Å": {"Mn–Mn": 3.21}, "lowest_mixture_of_other_formulas": [{"formula": "MnFe3P2", "space_group": "Pm", "share_of_atoms": 0.5, "formation_energy_eV_per_atom": -0.404, "structure_is_from": "the Materials Project"}, {"formula": "Mn3FeP2", "space_group": "Pmc2_1", "share_of_atoms": 0.5, "formation_energy_eV_per_atom": -0.521, "structure_is_by_analogy": true}], "energy_above_that_mixture_meV_per_atom": -74}, "structure": {"cell": {"a": 6.101, "c": 3.209}, "sites": [["Mn", "3f", 0.4017, 0, 0], ["Fe", "3g", 0.742, 0, 0.5], ["P", "1a", 0, 0, 0], ["P", "2d", "1/3", "2/3", 0.5]], "relaxed_in": "r²SCAN", "before_relaxation": {"source": "a calculated one from the Open Quantum Materials Database", "space_group": "P-62m", "cell": {"a": 5.967, "c": 3.318}, "sites": [["Mn", "3f", 0.4062, 0, 0], ["Fe", "3g", 0.7457, 0, 0.5], ["P", "1a", 0, 0, 0], ["P", "2d", "1/3", "2/3", 0.5]]}}, "notes_on_the_results": {"notes": ["Through its 5 P, Mn shares edges with 6 Mn and 6 Fe, and corners with 10 Mn (Mn–P–Mn 120 to 135°) and 6 Fe. Through its 4 P, Fe shares edges with 6 Mn and 2 Fe, and corners with 6 Mn and 10 Fe (Fe–P–Fe 91 to 139°).", "The formation energy is relative to antiferromagnetic δ-Mn (lower in r²SCAN than its usual form), ferromagnetic bcc Fe and black P (measured enthalpies usually start from red P or else from white P, which lies higher).", "Another structure of this formula, one from the Materials Project in space group Pnma, lies 36 meV per atom above the crystal.", "The relaxed crystal is itself among the listed phases, one built by analogy with a form of MnNiP.", "Its electrons could fill whole bands, but these overlap the next by at least 1.61 eV."]}, "run_times": {"relaxation_and_ground_state": ["The learned potential PET-OMat, first guess at the structure, which DFT may not use (9 atoms): 10 s on 4 vCPUs (AMD EPYC).", "r²SCAN single point, 14 runs (spin-polarised): from 11 s (9 atoms, 396 k-points, light settings) to 50 s (9 atoms, 960 k-points) on 4 vCPUs, summing to 6.1 min.", "r²SCAN single point, 7 runs (18 atoms, spin-polarised): from 8 s (198 k-points, light settings) to 29 s (392 k-points) on 16 vCPUs (AMD EPYC), summing to 1.8 min.", "r²SCAN relaxation, 9 runs (spin-polarised): from 9 s (9 atoms, 539 k-points, 2 steps) to 52 s (18 atoms, 180 k-points, 12 steps) on 16 vCPUs, summing to 4.0 min.", "r²SCAN single point with band energies (9 atoms, 960 k-points, bands at 196 k-points, spin-polarised): 21 s on 16 vCPUs (Intel Xeon).", "Together these used 2.0 vCPU-hours."]}}